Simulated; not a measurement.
{"material": "amorphous SiO₂/largely crystalline HfO₂ with an oxide layer of 50% Tm and 50% Zr", "family": "dipole layers between amorphous silica and largely crystalline hafnia", "design": {"dopant": "Tm", "codopant": "Zr", "share": 50}, "added_cations_1e14_per_cm2": {"Tm": 3.63, "Zr": 3.63}, "method": "Learned potentials made this structure. NEP89 quenched the two films, and PET-MAD relaxed them, and then, with every mass set to 25 u, melted the middle of the stack at 5000 K, held it at 3200 K for 4.5 ps, cooled it to 1400 K in 9 ps and then to 100 K, and relaxed it. r²SCAN in our DFT code at 500 eV (PAW, Γ point, dipole correction) then relaxed it for up to 12 steps, towards 0.12 eV/Å. Atoms tagged 0 stayed where the potentials put them, and those tagged 2 moved as one body. The undoped stacks' and crystalline oxides' values were calculated beforehand in our DFT code, with the same PAW files. A threshold shift is the vacuum step of a blank, which is the same stack with a layer of HfO₂, less this stack's. The learned potential is poor for open 4f shells, so it melted Lu in place of Tm, and only the DFT relaxation tells the two apart. There Tm is trivalent, with its 4f electrons held in the core, so their levels are left out of the gap.", "check_against_measurements": {"summary": "This method missed its check against measured shifts twice. At first, against the stack with no layer, only three of La, Al, Y, Mg and Sc had the right sign, where four were asked. The blank was brought in after that, and Ti, Ta, Sr and three lanthanides were tried, the last with Y standing in for them in the melt. Differences between layers were then 0.32 V off (root mean square), where 0.25 was allowed and predicting no change gives 0.44. Against the blank, ten of the 11 shifts were too negative, and two of the three measured as positive weren't reproduced. The most negative shift was about twice the largest reported for it, and for the four new elements with negative measured shifts, differences were no better than predicting none. So the check supports a large change's direction, and not its size. Most measured doses are unknown, and two values are inferred from abstracts. The other elements, and the gap, thickness and energy, are unchecked.", "properties": {"threshold shift": {"bar": "missed, with differences between layers 0.32 V off, where 0.25 was allowed and predicting no change gives 0.44, and two of three measured positive shifts not reproduced", "least_change_taken_as_resolved": "0.75 V"}}}, "limits": "There is no silicon channel, gate metal or fixed charge, and the layer was put at the interface by hand. The potentials have no explicit long-range electrostatics. PET-MAD's energies favour large dipoles more than r²SCAN's do, so it probably exaggerates differences between layers. The slab's free faces can set its gap. The melt's height is fixed by an assumed volume for each oxide, which the added thickness mostly repeats.", "caution": "Some of these results are doubtful; see the notes after them.", "zero_of_the_shifts": "The blank only adds HfO₂ to HfO₂, which should shift nothing, yet its vacuum step lies 0.26 ± 0.05 V from that of the stack with no layer, for an unknown cause. So the zero of these shifts is unsure by about that much, and those from the blank were mostly more negative than the measured ones. This layer's mean shift is negative from the blank and positive from the stack with no layer, so the calculation doesn't show which way it moves a threshold.", "cells": 128, "threshold_shift_V": {"mean": -0.135, "standard_error": 0.071}, "added_thickness_angstrom": {"mean": 2.584, "standard_error": 0.022}, "slab_gap_r2SCAN_plus_HSE06_opening_eV": {"mean": 5.038, "standard_error": 0.056}, "energy_per_cation_from_crystalline_oxide_eV": {"mean": 0.281, "standard_error": 0.031}, "single_cells_shifts_V": [-0.26, -0.36, -0.22, -0.42, -1.15, 0.54, 1.08, -0.64, -1.16, -0.5, -0.62, 0.51, -0.15, -0.69, -1.13, -0.63, -0.15, -1.07, 0.55, 0.34, -0.54, 0.01, -0.05, 0.33, 1.02, -0.12, -1.17, 0.37, -0.73, 0.24, -1.05, 0.43, -0.2, -0.15, -2.99, -1.58, 0.27, 0.17, -0.27, -0.62, -0.42, 1.66, 0.08, -0.21, -0.28, 0.85, 1.01, -0.25, 0.16, -0.38, 0.3, -1.1, -0.22, 0.46, -0.55, 0.23, 0.3, 1.45, 1.19, 0.8, 1.3, -0.24, -0.33, -1.45, -2.2, -0.79, -1.44, -1.0, -0.5, -0.18, -0.52, 0.23, 1.57, 0.56, -0.6, 0.37, -0.37, -1.45, 1.23, -0.99, -1.56, -0.04, -0.78, -0.55, -0.35, -0.6, -0.28, 0.64, 0.55, -0.53, 0.3, -0.8, 0.6, -0.33, -0.49, -0.25, -0.41, -0.5, -0.34, 0.01, 0.29, -1.18, 0.27, 0.27, 1.41, -1.22, -0.26, 0.79, 0.27, -0.37, -0.88, 0.11, 0.43, 0.84, 1.92, -0.25, -0.14, -1.35, -1.04, -0.3, -0.54, 0.32, 1.26, 0.13, 0.57, 0.73, 0.3, 0.61], "report": "Means over 128 cells, each ± its standard error. Learned potentials melted, quenched and relaxed them, and r²SCAN relaxed their middles further.\nThreshold shift from the blank: −0.13 ± 0.07 V. Single cells scatter by 0.80 V, with quartiles of −0.56, −0.22 and +0.33 V.\nThat is a dipole of −0.05 ± 0.03 D for each added cation, counted positive where the hafnia's side is positive.\nFrom the stack with no layer, the shift would be +0.13 ± 0.08 V. The check against measurements didn't settle which zero is better. The two zeros give opposite signs here.\nFormal ionic charges on the same atoms, with no electronic screening, would give −0.20 ± 0.29 V from the blank.\nIn 4 of the cells, HSE06 at fixed atoms moves the shift by −0.01 ± 0.01 V. That isn't included.\nNo measured shift was compared for Tm.\nNo measured shift was compared for Zr.\nTm: effective coordination number 5.2, with Tm–O bonds of 2.20 Å. Of its oxygens, 45% also bind Si and 53% Hf. Its depths have a standard deviation of 1.9 Å.\nZr: effective coordination number 5.1, with Zr–O bonds of 2.07 Å. Of its oxygens, 36% also bind Si and 55% Hf. Its depths have a standard deviation of 1.8 Å.\nAgainst the stack with no layer, Si–O–Si bridges change by −3.1 ± 0.2 a cell, and oxygens on just one Si by +6.2 ± 0.4. Against the blank, whose HfO₂ itself opens about two bridges, they change by −1.0 ± 0.2 and +2.1 ± 0.4.\nThickness added to the stack with no layer: +2.58 ± 0.02 Å. The melt was held 2.63 Å taller, by an assumed 36.3 Å³ for each added cation with its oxygen, so this thickness mostly repeats an input.\nGap of the whole slab: 5.04 ± 0.06 eV, against 5.09 in the blank. It is r²SCAN's mean of 3.93 eV, plus the 1.11 eV that HSE06 adds in 4 of the cells.\nIn r²SCAN the highest filled state lies 95% on O, with 21% in the two unmelted outer layers. In r²SCAN the lowest empty state lies 41% on O, 41% on Hf, 15% on Zr, with 54% in the two unmelted outer layers. A state's shares are as our DFT code divides it among the atoms, and another division would give other shares.\nEnergy to take in a cation from Tm₂O₃ (space group 206, relaxed in r²SCAN in VASP) and ZrO₂ (space group 14, relaxed in r²SCAN in VASP): +0.28 ± 0.03 eV. It includes what the fast quench leaves in the glass.\nThe learned potential is poor for open 4f shells, so it melted Lu in place of Tm, and only the DFT relaxation tells the two apart. There Tm is trivalent, with its 4f electrons held in the core, so their levels are left out of the gap.\nr²SCAN's root mean square force on the melted atoms was 0.19 eV/Å before it relaxed them. The largest force left in a cell has a median of 0.10 eV/Å, and is at most 1.27.", "notes_on_the_results": {"known_limit": "Where our DFT code holds a lanthanide's 4f shell in the core, it uses pslibrary's PAW files with an added f projector. That projector was set by agreement with VASP, so a repeat in VASP isn't wholly independent. "}, "run_times": ["melt and quench of 2 cells with the learned potential PET-MAD, 64 runs (166 atoms): 2,627 to 6,850 s each on 4 vCPUs (AMD EPYC, Intel Xeon).", "r²SCAN relaxation in our DFT code, 128 runs (166 atoms): 137 to 1,995 s each on 16 vCPUs (AMD EPYC, Intel Xeon).", "HSE06 single point in our DFT code, 4 runs (166 atoms): 693 to 1,357 s each on 16 vCPUs (AMD EPYC, Intel Xeon)."]}